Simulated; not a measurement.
{"property": "core-level binding energies and their shifts (XPS)", "surface": "bare Rh(111)", "species": "MeNH2 (methylamine), adsorbed whole. Its N is bonded to 1 Rh of the surface.", "structure_from": "r²SCAN+rVV10 in our DFT code relaxed it, after a search with a learned potential. It's the lowest structure found in which the adsorbate stays whole, and its reactions, which may lead lower, weren't searched for. In that functional it lies at -1.50 eV from the clean slab and the free adsorbate.", "series": ["Core levels after adsorption of ammonia and the methylamines on bare Rh(111), changing the number of methyl groups", "Core levels after adsorption of ammonia and the primary amines, RNH2, on bare Rh(111), changing the group R", "Core levels after adsorption of MeNH2 on the close-packed faces of bare metals, changing the metal"], "slab": "The slab was cut from the bulk crystal, with 4 atomic layers. The lowest 2 are held at the bulk's places. Here its cell has 64 Rh, C, N and 5 H in all, on 0.99 nm², which makes 1.01 of the added species per nm².", "definition": "A binding energy is the energy that takes one electron out of that atom's core shell, with the other electrons relaxed and the nuclei held, as in the main line of an X-ray photoelectron spectrum (XPS). It counts from the Fermi level. For a shift from a gas, the clean face's work function is added. A shift is this line less the other, so that a positive one is a higher binding energy. Its initial-state part is the change in the depth of the shell's Kohn–Sham level without a hole, and its final-state part is the rest, which is negative where the hole is better screened. Satellites, multiplets and vibrations are left out.", "method": "Plane-wave PAW DFT in VASP 6.6.1, in r²SCAN, RPBE and PBEsol, all on that one structure, with a cutoff of 450 eV, real-space projectors, Gaussian smearing of 0.15 eV, a Γ-centred 3×3 mesh, and the Coulomb kernel cut off across the vacuum. The PAW files are Rh, C, N_GW and H. Each energy is the difference of two self-consistent total energies, with and without the hole (ΔSCF). The hole is spherical and has no spin, and the rest of the core is frozen. The runs have no spin. The electron goes to the Fermi level. Our own classical correction, for a charge and its mirror image with the calculated dipole, takes out the repulsion of the hole's periodic images. Charges are Bader's, from critic2, and count the hole's own. They're only a rough guide to a shift, since a hole makes its atom's basin swell, and the border between two atoms of one element moves easily. So a species' gain of Bader electrons overstates what the hole draws from the slab, most of all where its atom is bonded to the surface. A bond here is a distance within about 0.4 Å of the sum of two covalent radii.", "scale": "The calculation gives only differences, so each functional is made to match one measured line of each element, which no shift depends on: N 1s at 405.52 eV in NH3 gas (as given by Jana and Herbert, 2023); C 1s at 290.84 eV in CH4 gas (as given by Wang and Chong, 2025); Rh 3d5/2 at 307.2 eV from the Fermi level in rhodium (as given by the X-Ray Data Booklet).", "known_errors": "Our lab check was on faces of metals, clean and with atoms or small molecules. r²SCAN missed 19 measured shifts of the substrate's own top atoms by 0.07 eV on average, or 20% of their mean size (RPBE by 0.06 eV and PBEsol by 0.06 eV), and by 0.1 at most, and had the right sign in 15 of the 15 of 0.2 eV or more. It missed 34 binding energies by 0.20 eV on average, or 0.05% (RPBE by 0.26 eV and PBEsol by 0.27 eV), and by 0.7 at most. In a change of those from one species or surface to another it missed by 0.29 eV, or 23% of the changes' mean size. That met our own marks. It had no case like this one, with such a species on this sort of substrate, so these values' errors may be larger. On the molecules by which we chose the PAW files, r²SCAN's shifts differed on average from those of all-electron PySCF, whose whole core relaxes, by 0.04 eV for N (1%; 8 molecules; 0.02 eV in the final-state part alone) and 0.05 eV for C (1%; 10 molecules; 0.03 eV in the final-state part alone). No all-electron calculation has tested the frozen core of Rh. In tests on Al, Cu or Ru, a line moved by 0.02 eV on average and 0.07 at most with the holes twice as far apart, at the same coverage (6 holes, in PBEsol); by 0.01 eV on average and 0.02 at most with a finer k-mesh (6 holes, in PBEsol); by 0.04 eV on average and 0.14 at most with a cutoff of 600 eV and exact projectors (6 holes, in r²SCAN). At the top of a tall species the holes' distance moved one by 0.11 eV. No thicker slab of a metal was tested. No shift of a surface species from a free molecule was checked against measurements, and such a one also has the error of the face's vacuum level. The lines are for this coverage, and include the field of the species in the other cells. In three PBEsol tests outside metals, a quarter of the coverage moved a line by 0.14 to 0.37 eV, or 14 to 27% of the species' change to the vacuum level. A line also depends on its structure: bonds 0.02 Å shorter moved one molecule's Hf 4f by 0.22 eV.", "substrate": {"about": "Its own lines are of a hole in a supercell of 64 atoms of the bulk crystal, at the slab's calculated lattice. The scales' crystals have lattices of their own, so even a pure metal's line can differ a little from the one that sets its scale.", "binding_energy_eV": {"Rh 3d5/2": {"r²SCAN": 307.22, "RPBE": 307.22, "PBEsol": 307.22}}, "clean_face's_work_function_eV": {"r²SCAN": 5.14, "RPBE": 4.97, "PBEsol": 5.29}, "work_function_with_the_species_in_r²SCAN_eV": 4.12}, "lines": [{"line": "N 1s", "atom": "N1", "which_is": "N in MeNH2, bonded to 2 H and C, and to Rh of the surface", "atoms_like_it_with_itself": 1, "bond_lengths_ang": {"H": [1.02, 1.02], "C": [1.48], "surface Rh": [2.13]}, "height_over_the_clean_face's_outermost_heavy_atom_ang": 2.2, "binding_energy_eV": {"r²SCAN": 399.9, "RPBE": 399.9, "PBEsol": 399.86}, "shifts": [{"from": "free MeNH2's N bonded to 2 H and C", "eV": {"r²SCAN": -0.06, "RPBE": -0.21, "PBEsol": 0.0}, "initial-state_part_in_r²SCAN_eV": 3.29, "final-state_part_in_r²SCAN_eV": -3.35}], "in_r²SCAN": {"bader_charge_without_and_with_the_hole_e": [-1.13, -1.26], "species'_gain_of_bader_electrons_with_the_hole": 0.48, "correction_for_the_hole's_images_already_included_eV": -0.03}}, {"line": "C 1s", "atom": "C2", "which_is": "C in MeNH2, bonded to 3 H and N", "atoms_like_it_with_itself": 1, "bond_lengths_ang": {"H": [1.09, 1.09, 1.09], "N": [1.48]}, "height_over_the_clean_face's_outermost_heavy_atom_ang": 3.0, "binding_energy_eV": {"r²SCAN": 285.73, "RPBE": 285.7, "PBEsol": 285.55}, "shifts": [{"from": "free MeNH2's C bonded to 3 H and N", "eV": {"r²SCAN": -0.74, "RPBE": -0.9, "PBEsol": -0.77}, "initial-state_part_in_r²SCAN_eV": 1.81, "final-state_part_in_r²SCAN_eV": -2.55}], "in_r²SCAN": {"bader_charge_without_and_with_the_hole_e": [0.3, -0.81], "species'_gain_of_bader_electrons_with_the_hole": 0.4, "correction_for_the_hole's_images_already_included_eV": -0.08}}, {"line": "Rh 3d5/2", "atom": "Rh3", "which_is": "surface Rh bonded to 9 Rh, and to N of the species", "atoms_like_it_with_itself": 1, "bond_lengths_ang": {"Rh": "2.69 to 2.73", "species N": [2.13]}, "height_over_the_clean_face's_outermost_heavy_atom_ang": 0.1, "binding_energy_eV": {"r²SCAN": 307.2, "RPBE": 307.16, "PBEsol": 307.16}, "shifts": [{"from": "the substrate's own line", "eV": {"r²SCAN": -0.02, "RPBE": -0.06, "PBEsol": -0.06}, "initial-state_part_in_r²SCAN_eV": -0.19, "final-state_part_in_r²SCAN_eV": 0.17}], "in_r²SCAN": {"bader_charge_without_and_with_the_hole_e": [0.11, -0.02], "correction_for_the_hole's_images_already_included_eV": 0.0}}], "agreement_of_the_functionals": {"shifts_whose_sign_they_agree_on": 1, "shifts_whose_sign_they_disagree_on": 0, "other_shifts_within_0.1_eV_of_zero_in_one_or_more": 2, "their_mean_span": "0.14 eV, or 50% of the shifts' mean size"}, "clean_face's_top_atoms'_binding_energies_in_r²SCAN_eV": ["Rh bonded to 9 Rh, 0.0 Å deep: 306.79", "Rh bonded to 12 Rh, 2.2 Å deep: 307.41"], "structure": {"about": "In Å, with z along the outward normal. The atoms with lines are numbered, and the rest of the species and the slab's nearest atoms follow.", "cell_ang": [[10.714, 0.0, 0.0], [-5.357, 9.279, 0.0], [0.0, 0.0, 21.0]], "atoms": ["N1 0.00 0.00 0.00", "C2 0.08 -1.26 0.76", "Rh3 0.02 -0.08 -2.13", "H 0.07 -1.07 1.84", "H -0.77 -1.89 0.49", "H 1.00 -1.78 0.49", "H 0.78 0.61 0.24", "H -0.85 0.50 0.23", "Rh 1.37 -2.41 -2.25", "Rh -1.33 -2.41 -2.25", "Rh 2.72 -0.08 -2.25", "Rh 1.36 2.26 -2.25", "Rh -2.68 -0.08 -2.25", "Rh -1.33 2.26 -2.25", "Rh 0.02 -1.61 -4.38", "Rh -1.31 0.69 -4.38", "Rh 1.35 0.69 -4.38"]}, "run_times": ["the ground state of a slab in VASP, in PBEsol and then RPBE and then r²SCAN (71 atoms): 1,762 s on 16 vCPUs (AMD EPYC).", "a core hole of a slab in VASP, in PBEsol and then RPBE and then r²SCAN, 3 runs (71 atoms): 2,052 to 2,378 s each on 16 vCPUs (AMD EPYC)."]}